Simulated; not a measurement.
{"material": "R-3m Sb(0001) on Fd-3m HfMo₂(100)", "family": "joints between two conductors", "design": {"substrate": "HfMo2", "film": "Sb", "fit": 1}, "method": "One abrupt interface between two stoichiometric slabs in vacuum, at 0 K, with the film strained to the substrate. Indices are on the axes of each space group's standard setting. Each crystal was relaxed beforehand in r²SCAN+rVV10 in VASP. The learned potential PET-MAD ranked its faces and endings, and with D3 chose the arrangement, and but for magnetic metals and some other magnets set the film's thinning and inner displacements and each slab's far face, which DFT holds as they are. r²SCAN+rVV10 in our DFT code (PAW, 480 eV, dipole correction) relaxed up to 6 Å on each side of the interface, and the same atoms of each slab alone, for up to three pairs of endings. The values are those of the pair with the highest work of separation less the cost of its two cuts, which is the potential's less what the bare slabs gain in DFT.", "check_against_measurements": {"summary": "The works were compared with published values for 30 pairs. The 6 pairs of solid elements, whose values rest on estimated surface energies, were 0.27 J/m² off (root mean square), but the 24 of a metal on a carbide, nitride or boride, mostly measured as liquid drops and then raised by 28% (the median by which the solid metals' calculated surface energies exceed their liquids' measured surface tensions), were 1.3 J/m² too high on average, and their differences hardly beat predicting none (1.15 against 1.26 J/m²). The work functions of 41 faces, nearly all of elements, were 0.31 eV off, and 0.11 eV too low on average. Works between other compounds, and the distance, are unchecked. About a fifth of the library was added after this comparison: most of its magnets, ordered alloys and semimetals, every crystal of over 24 atoms, and those with Pr, Nd or a noble gas.", "properties": {"work of separation": {"bar": "missed, with an error in a change of 1.18 J/m², against a bar of 0.45 and 1.44 for predicting no change", "least_change_taken_as_resolved": "1.45 J/m²"}, "contact potential": {"bar": "missed, with an error in a change of 0.41 eV, against a bar of 0.30 and 0.82 for predicting no change", "least_change_taken_as_resolved": "0.45 eV"}}}, "warnings": ["Nothing tests how far the two crystals would react in time, or whether this interface could be grown. Other faces, endings or oxygen contents can give very different values."], "caution": "Some of these results are doubtful; see the notes after them.", "substrate": {"formula": "HfMo2", "space_group": "Fd-3m", "lattice_lengths_A": [7.535, 7.535, 7.535], "face": "(100)", "cells_in_the_ending": 1, "outer_planes_before_relaxing": "Hf, Mo₂ at 0.9 Å, Hf at 1.9 Å, Mo₂ at 2.8 Å", "on_the_relaxed_bare_face": "each element's outermost atom lies at a depth of 0.0 Å for Hf and 0.7 Å for Mo", "bare_work_function_eV": 3.72}, "film": {"formula": "Sb", "space_group": "R-3m", "lattice_lengths_A": [4.33, 4.33, 11.337], "face": "(0001)", "cells_in_the_ending": 1, "outer_planes_before_relaxing": "Sb, Sb at 1.5 Å", "note": "The lattice lengths are the unstrained crystal's, and the bare levels the strained film's.", "bare_work_function_eV": 4.53}, "fit": "5 cells of Sb(0001) on 3 of HfMo₂(100), with [10-10] along [001], in 85.2 Å² and 103 atoms; the film is strained by +4.4% and +0.5% in the plane and −3.3% along its normal", "values": {"work_of_separation_J_per_m2": 3.07, "shortest_distance_across_A": 2.69, "contact_potential_eV": 0.81}, "standard_errors": {"work_of_separation_J_per_m2": 0.09, "contact_potential_eV": 0.09, "shortest_distance_across_A": 0.05}, "definitions": {"work_of_separation_J_per_m2": "The energy to part the interface into two relaxed slabs, with the film still strained.", "shortest_distance_across_A": "The shortest distance between an atom of the substrate and one of the film.", "contact_potential_eV": "The film's work function less the substrate's, on the bare faces that join.", "standard_errors": "Rough allowances for tied endings, a field in a slab, charge in r²SCAN's bands or a semimetal's gap on the k-mesh. They aren't statistical, and leave out the method's own error."}, "search": ["the learned potential PET-MAD, with D3's dispersion, relaxed 32 placings of 3 pairs of endings, and has a work of separation of 3.00 J/m² for this one", "HfMo₂ ends, before relaxing and in one cell of its face, in Hf, Mo₂ at 0.9 Å, Hf at 1.9 Å, Mo₂ at 2.8 Å", "Sb ends, before relaxing and in one cell of its face, in Sb, Sb at 1.5 Å"], "other_endings": ["in the same DFT with HfMo₂ ending in Mo₂, Hf at 0.9 Å, Mo₂ at 1.9 Å, Hf at 2.8 Å, which ranks 0.11 J/m² behind: contact potential +0.77 eV and work of separation 2.97 J/m², with a bare work function of 3.76 eV for HfMo₂ and Sb–Mo nearest across (its joined cell's furthest atom, of Sb, moved 2.40 Å; less sure, for a rearranged joined cell)", "in the same DFT with HfMo₂ ending in Mo, Hf at 0.9 Å, Mo₂ at 1.9 Å, Hf at 2.8 Å (the cut goes through a plane of Mo₂, and leaves it partly filled, with Mo), which ranks 0.11 J/m² behind: contact potential +0.98 eV and work of separation 3.26 J/m², with a bare work function of 3.55 eV for HfMo₂ and Sb–Mo nearest across (its joined cell's furthest atom, of Sb, moved 2.97 Å; less sure, for a rearranged joined cell)", "another pair of endings ties with the first, in this ranking or in the potential's alone, so its values could have come first"], "bonding": "shortest distance across 2.69 Å (Sb–Mo, the film's atom first); contacts within 1.17 times their covalent radii and 0.7 Å of both atoms' shortest: Sb–Mo 16.4 per nm² at 2.69–3.40 Å, Sb–Hf 22.3 per nm² at 2.87–3.50 Å", "structure": {"cell_A": [[5.328, 5.328, 0.0], [-10.656, 5.328, 0.0], [0.0, 0.0, 40.32]], "symbols": "Mo Mo Hf Mo Mo Hf Mo Mo Hf Mo Mo Hf Mo Mo Hf Mo Mo Hf Mo Mo Hf Mo Mo Hf Mo Mo Hf Mo Mo Hf Mo Mo Hf Mo Mo Hf Mo Mo Hf Mo Mo Hf Mo Mo Hf Mo Mo Hf Mo Mo Hf Mo Mo Hf Mo Mo Hf Mo Mo Hf Mo Mo Hf Sb Sb Sb Sb Sb Sb Sb Sb Sb Sb Sb Sb Sb Sb Sb Sb Sb Sb Sb Sb Sb Sb Sb Sb Sb Sb Sb Sb Sb Sb Sb Sb Sb Sb Sb Sb Sb Sb Sb Sb", "substrate_atoms": 63, "positions_from_the_learned_potential_A": [[-2.66, 6.46, 7.2], [-7.98, 4.16, 7.18], [-5.32, 5.33, 8.06], [-4.0, 8.0, 8.91], [-1.32, 7.99, 8.91], [-2.66, 5.33, 9.9], [-5.33, 9.32, 10.8], [-5.33, 6.66, 10.79], [-2.66, 7.99, 11.74], [-1.33, 5.33, 12.68], [-4.0, 5.33, 12.68], [-5.33, 7.99, 13.62], [-2.66, 6.66, 14.54], [-2.67, 9.32, 14.52], [-5.32, 5.32, 15.42], [-4.0, 7.98, 16.39], [-1.34, 7.99, 16.39], [-2.66, 5.31, 17.24], [-5.28, 9.26, 18.32], [-5.3, 6.49, 18.19], [-2.67, 7.98, 19.08], [-7.98, 6.46, 7.2], [2.67, 4.16, 7.18], [-10.65, 5.33, 8.06], [1.33, 2.67, 8.91], [-6.65, 7.99, 8.91], [-7.99, 5.33, 9.9], [0.0, 4.0, 10.8], [0.0, 1.33, 10.79], [2.66, 2.67, 11.74], [-6.66, 5.33, 12.68], [-9.32, 5.33, 12.68], [-0.0, 2.66, 13.62], [-8.0, 6.68, 14.54], [2.65, 4.0, 14.58], [-0.01, 0.01, 15.48], [1.31, 2.68, 16.46], [-6.68, 7.99, 16.42], [-7.96, 5.31, 17.21], [-0.06, 4.15, 18.4], [0.02, 1.29, 18.31], [-7.96, 7.96, 19.13], [2.67, 6.46, 7.2], [-2.66, 4.16, 7.18], [0.01, 5.33, 8.06], [-4.0, 2.67, 8.91], [-1.32, 2.67, 8.91], [2.67, 5.33, 9.9], [-5.33, 4.0, 10.8], [0.0, 6.66, 10.79], [-2.66, 2.67, 11.74], [4.0, 5.33, 12.68], [1.33, 5.33, 12.68], [-0.0, 7.99, 13.62], [2.65, 6.65, 14.58], [-2.65, 3.97, 14.55], [-0.01, 5.33, 15.51], [-3.99, 2.65, 16.45], [-1.33, 2.66, 16.47], [2.6, 5.34, 17.32], [-5.33, 4.03, 18.23], [-0.08, 6.67, 18.46], [-2.71, 2.59, 19.22], [-0.41, 5.95, 33.14], [-1.14, 8.43, 31.68], [-4.01, 2.35, 29.41], [-4.74, 4.82, 27.96], [-1.18, 8.38, 25.78], [-4.07, 2.33, 24.4], [0.53, 5.85, 21.05], [-5.44, 3.35, 20.85], [-3.61, 9.15, 33.14], [-9.66, 6.29, 31.68], [-7.21, 5.55, 29.41], [-7.94, 8.01, 27.96], [-9.7, 6.25, 25.78], [-7.27, 5.59, 24.25], [-3.07, 8.68, 22.07], [-8.71, 5.33, 19.98], [-4.67, 4.89, 33.14], [-5.4, 7.36, 31.68], [-2.95, 6.61, 29.41], [-3.68, 9.08, 27.96], [-5.44, 7.31, 25.78], [-2.97, 6.59, 24.34], [-2.37, 5.3, 20.13], [-5.33, 7.38, 20.72], [-1.48, 1.69, 33.14], [-2.2, 4.16, 31.68], [0.25, 3.41, 29.41], [-0.48, 5.88, 27.96], [-2.24, 4.12, 25.78], [0.24, 3.37, 24.32], [-2.15, 1.68, 22.15], [0.14, 2.76, 20.72], [-7.87, 8.08, 33.14], [2.06, 5.23, 31.68], [-6.14, 9.81, 29.41], [-1.55, 1.62, 27.96], [2.02, 5.18, 25.78], [-6.21, 9.75, 24.25], [-7.82, 7.94, 22.22], [3.67, 5.19, 20.04]], "relaxed_positions_A": [[-2.66, 6.46, 7.2], [-7.98, 4.16, 7.18], [-5.32, 5.33, 8.06], [-4.0, 8.0, 8.91], [-1.32, 7.99, 8.91], [-2.66, 5.33, 9.9], [-5.33, 9.32, 10.8], [-5.33, 6.66, 10.79], [-2.66, 7.99, 11.74], [-1.33, 5.33, 12.68], [-4.0, 5.33, 12.68], [-5.33, 7.99, 13.62], [-2.66, 6.66, 14.53], [-2.65, 9.33, 14.54], [-5.32, 5.33, 15.45], [-3.98, 8.0, 16.42], [-1.33, 8.0, 16.43], [-2.66, 5.33, 17.21], [-5.27, 9.31, 18.34], [-5.26, 6.56, 18.28], [-2.64, 8.02, 19.13], [-7.98, 6.46, 7.2], [2.67, 4.16, 7.18], [-10.65, 5.33, 8.06], [1.33, 2.67, 8.91], [-6.65, 7.99, 8.91], [-7.99, 5.33, 9.9], [0.0, 4.0, 10.8], [0.0, 1.33, 10.79], [2.66, 2.67, 11.74], [-6.66, 5.33, 12.68], [-9.32, 5.33, 12.68], [0.0, 2.66, 13.62], [-7.99, 6.67, 14.56], [2.66, 4.01, 14.58], [-0.0, 0.01, 15.54], [1.31, 2.68, 16.48], [-6.64, 8.0, 16.45], [-7.94, 5.33, 17.25], [-0.03, 4.1, 18.4], [0.03, 1.3, 18.36], [-7.92, 7.97, 19.16], [2.67, 6.46, 7.2], [-2.66, 4.16, 7.18], [0.01, 5.33, 8.06], [-4.0, 2.67, 8.91], [-1.32, 2.67, 8.91], [2.67, 5.33, 9.9], [-5.33, 4.0, 10.8], [0.0, 6.66, 10.79], [-2.66, 2.67, 11.74], [4.0, 5.33, 12.68], [1.33, 5.33, 12.68], [0.0, 7.99, 13.62], [2.66, 6.65, 14.58], [-2.66, 3.97, 14.55], [-0.01, 5.32, 15.51], [-4.01, 2.65, 16.48], [-1.33, 2.66, 16.47], [2.62, 5.33, 17.33], [-5.3, 4.15, 18.21], [-0.04, 6.61, 18.38], [-2.75, 2.58, 19.25], [-0.57, 6.06, 33.22], [-1.3, 8.53, 31.77], [-4.17, 2.45, 29.49], [-4.91, 4.92, 28.05], [-1.34, 8.48, 25.87], [-4.24, 2.43, 24.47], [0.41, 5.86, 21.08], [-5.45, 3.43, 20.81], [-3.77, 9.25, 33.22], [-9.82, 6.4, 31.77], [-7.37, 5.65, 29.49], [-8.1, 8.12, 28.05], [-9.87, 6.35, 25.87], [-7.43, 5.67, 24.32], [-3.29, 8.76, 22.12], [-8.72, 5.36, 20.05], [-4.84, 4.99, 33.22], [-5.56, 7.46, 31.77], [-3.11, 6.71, 29.49], [-3.84, 9.18, 28.05], [-5.6, 7.42, 25.87], [-3.15, 6.69, 24.44], [-2.41, 5.31, 20.08], [-5.33, 7.1, 20.93], [-1.64, 1.79, 33.22], [-2.36, 4.26, 31.77], [0.09, 3.52, 29.49], [-0.64, 5.98, 28.05], [-2.41, 4.22, 25.87], [0.05, 3.49, 24.41], [-2.32, 1.66, 22.18], [0.11, 2.81, 20.79], [-8.03, 8.19, 33.22], [1.9, 5.33, 31.77], [-6.31, 9.91, 29.49], [-1.71, 1.72, 28.05], [1.86, 5.28, 25.87], [-6.36, 9.88, 24.31], [-7.86, 7.98, 22.2], [3.64, 5.21, 20.08]], "largest_force_eV_per_A": 0.074}, "notes_on_the_results": {"warnings": ["Sb has few states at its Fermi level, which its faces, strain or doping can therefore move, and it's calculated without spin–orbit coupling.", "The joined cell has rearranged, moving an atom of Sb in Sb by 3.3 Å, and another search could end elsewhere."]}, "run_times": ["structure search with the learned potential PET-MAD and D3 (103 atoms): 167 s on 16 vCPUs (Intel Xeon).", "r²SCAN+rVV10 relaxation of a slab in our DFT code, 7 runs (40 to 103 atoms): 27 to 611 s each on 16 vCPUs (AMD EPYC, Intel Xeon).", "r²SCAN+rVV10 single point of a slab in our DFT code, 6 runs (63 to 103 atoms): 136 to 436 s each on 60 vCPUs (AMD EPYC, Intel Xeon).", "r²SCAN+rVV10 single point of a slab in our DFT code (40 atoms): 111 s on 16 vCPUs (AMD EPYC)."]}